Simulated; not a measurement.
{"formula": "Hf4CuIn", "space_group": "P4/mmm", "property": "electric field gradients and quadrupole couplings", "method": {"name": "r²SCAN", "program": "dft", "known_error": "In our tests on 74 crystals, 83 quadrupole couplings of various elements lay typically 10% from the measured ones, and within 25% four times in five, though small ones can be far off."}, "notes": ["The gradients are for atoms at rest. Vzz is the tensor's principal value of largest size. A coupling is the size of eQVzz/h, for the isotope's tabulated quadrupole moment Q (Stone, IAEA, INDC(NDS)-0833, 2021). A site's number counts its element's sites in the structure's order.", "Spin–orbit coupling is left out, which can move the gradients at and beside Hf and In. In our tests it moved some heavy elements' by next to nothing, and Bi's in Bi₂Se₃ by over half."], "caution": "Some of these results are doubtful; see the notes after them.", "values": {"sites": {"Hf1": {"Vzz_1e21_V_per_m2": 3.45, "asymmetry": 0.0, "isotope": "177Hf", "quadrupole_coupling_size_MHz": 281, "highest_NQR_line_MHz": 60.2}, "Hf2": {"Vzz_1e21_V_per_m2": -7.42, "asymmetry": 0.0, "isotope": "177Hf", "quadrupole_coupling_size_MHz": 605, "highest_NQR_line_MHz": 130}, "Cu": {"Vzz_1e21_V_per_m2": -4.34, "asymmetry": 0.0, "Vzz_axis": "along c", "isotope": "63Cu", "quadrupole_coupling_size_MHz": 23.1, "highest_NQR_line_MHz": 11.5}, "In": {"Vzz_1e21_V_per_m2": -12.9, "asymmetry": 0.0, "isotope": "115In", "quadrupole_coupling_size_MHz": 241, "highest_NQR_line_MHz": 40.2}}}, "structure": {"cell": {"a": 3.125, "c": 12.484}, "sites": [["Hf", "2g", 0, 0, 0.313], ["Hf", "2h", 0.5, 0.5, 0.1409], ["Cu", "1a", 0, 0, 0], ["In", "1d", 0.5, 0.5, 0.5]], "relaxed_in": "r²SCAN", "starting_structure": "a calculated one from the Alexandria database"}, "ground_state": {"method": "r²SCAN", "program": "dft", "energy_above_hull_meV_per_atom": 3, "magnetic_order": "none"}, "notes_on_the_results": {"notes": ["By Löwdin's projections, Cu's d orbitals hold 9.65 electrons, and dxy + dx²−y² − (dxz + dyz)/2 − dz² is −0.02, with z along the axis of Vzz. These counts move charge from anions to cations, so they compare only between sites with like neighbours, and to about 0.03 electron. A positive imbalance makes Vzz more positive, but uneven p orbitals, which aren't counted, often outweigh it.", "At Hf1, Hf2 and In, a coarser mesh of k-points may change the gradient by up to a quarter, or by 0.04 × 10²¹ V/m² where it is small."]}, "run_times": {"this_property": ["r²SCAN single point with electric field gradients (6 atoms, 3,200 k-points): 24 s on 16 vCPUs (AMD EPYC).", "r²SCAN single point with electric field gradients (6 atoms, 1,536 k-points): 38 s on 4 vCPUs (AMD EPYC).", "r²SCAN single point (6 atoms, 726 k-points): 27 s on 4 vCPUs (AMD EPYC).", "Together these used 11 vCPU-minutes."]}}